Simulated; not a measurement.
{"title": "the dangling bond of (*Si)₂(*SiCl)Si• taking F from COF₂, on Si(100)-(2×1), with one Cl on each dimer atom", "sort": "a dangling bond's halogenation", "process": "chemical etching, by neutral molecules or atoms in a vacuum, with no ions, light or solvent", "equation": "(*Si)₂(*SiCl)Si• + COF₂(g) → (*Si)₂(*SiCl)SiF + COF(g)", "notation": "A star marks an atom that is bound to the rest of the solid, a dot a dangling bond, and (g) one molecule or atom in the gas.", "surface": "Si(100)-(2×1), with one Cl on each dimer atom. On the reacting Si atom, Cl was taken off, which leaves a dangling bond.", "molecules": ["COF₂, carbonyl fluoride"], "series": [{"series": "A dangling bond takes a halogen from a molecule (the surface: Si(100)-(2×1), with one Cl on each dimer atom; the site: 1; the atom's end groups: none; the atom's bonds to the solid: 3)", "what_changes": "the etchant", "here": "COF₂"}, {"series": "A dangling bond takes a halogen from a molecule (the etchant: COF₂; the atom's end groups: none; the atom's bonds to the solid: 3)", "what_changes": "the surface and its site", "here": "Si(100)-(2×1), with one Cl on each dimer atom; site 1; (*Si)₂(*SiCl)Si"}], "method": {"slab": "The slab was cut from the bulk crystal, with 7 atomic layers and an H-capped back. The lowest 2 layers and their H are held. For this record DFT relaxed all but the 32 held atoms of the slab's 79 (Si₅₆H₁₆Cl₇), in a periodic cell of 10.87 by 10.87 Å at 90° (1.18 nm²) that is 27.5 Å high. The cell's sides and the held atoms' places were set beforehand, with our DFT code, another plane-wave PAW code.", "dft": "Plane-wave PAW DFT in VASP 6.6.1, with a cutoff of 500 eV, a 2×2 mesh of k-points shifted from Γ by 0.5 and 0.5 of a step, Gaussian smearing of 0.01 eV and a dipole correction. Each gas is one molecule in a box, at the same cutoff. The PAW datasets are VASP's C_GW_new, Cl_h, F_GW_new, H_GW, O_GW_new and Si, whose projectors are applied in real space on slabs. Structures were converged on r²SCAN+rVV10's own forces, to 0.03 eV/Å unless a doubt says otherwise, by our optimiser, in which a learned potential only chooses the next point. Each energy is then a single point from a fresh start, with its total moment held at a whole number. Where a closed shell on a slab had orbitals that polarise easily, or a narrow gap, a start with opposed moments was tried too, and a triplet if that won, if the gap was narrow or, in r²SCAN+rVV10, if one atom had filled and empty levels close together. A molecule with a small gap was tried at other total moments. Other methods began from r²SCAN+rVV10's moments, and on a slab kept an open shell's total. The lowest state is given, and that search can miss a lower one. The values in HSE06-D3(BJ), rev-vdW-DF2 and RPBE are such single points on r²SCAN+rVV10's structures, and not those methods' own minima or saddles. RPBE has no dispersion term, so can put a state that dispersion binds, as it does a large adsorbed molecule, far too high. Short launches in RPBE start each run, seed its spins, and print the charges of r²SCAN+rVV10's orbitals, which they then hold still. Their energies and forces, of which VASP can warn, aren't used. HSE06's exact exchange is on VASP's coarser grid (PRECFOCK = Fast), which by an estimate puts about 1% of such cases off by 0.02 to 0.05 eV, or over 10% of a small value.", "search": "Paths were searched with the potential PET-MAD (PET-MAD-S 1.6, learned from r²SCAN without spin), with D3(BJ) added. From 1 choice of reacting atoms it relaxed 112 poses with the bonds half made, tried to climb from 16 of them to saddles, and drove the bonds from 10 other starts, and found 25 paths, repeats included. 3 of the lowest paths were then tried in DFT. The record gives one that runs downhill from the gas if there is one, and otherwise the lowest, preferring those without side reactions. Each saddle has a negative curvature in DFT, and was followed down on both sides. A lower path, or another reaction altogether, may exist. Any barrier between the gas and the path's start wasn't searched for in DFT. Beside those counts, a second search from 40 new starts, with another learned potential, offered DFT two further paths. The path that is given came from it. The lowest product was also sought by a second search, from new starts.", "clusters": "A value “on a cluster” is the slab's in HSE06-D3(BJ), plus the named method's less HSE06-D3(BJ)'s on CH9F2OSi4, which is cut from each structure around the reacting atoms, with H on its 9 cut bonds. A gas is its own cluster. Those runs are PySCF's, all-electron and scalar-relativistic (X2C), with density fitting and no counterpoise correction. The functionals are in x2c-TZVPPall with added diffuse functions, and the VV10 and rVV10 terms are evaluated on densities that were converged without them. CCSD(T) is on restricted Hartree–Fock orbitals in x2c-TZVPPall, with a frozen core, and without the empty natural orbitals that MP2 and HSE06 hardly fill. MP2 adds those orbitals and the step to x2c-QZVPPall with diffuse functions, without extrapolating. Whatever the cluster leaves out, such as most of a molecule's binding by dispersion, stays the hybrid's. As a test of the cut, the change from r²SCAN+rVV10 to HSE06-D3(BJ) in the reaction energy differs by 0.09 eV between cluster and slab, or 19% of that value. In six steps of deposition, ωB97M-V's values on a cluster lay a mean 0.07 eV (6%) from its values on the whole slab in our DFT code, mostly binding more, and 0.19 eV (25%) for one adsorption.", "zero_point_terms": "They are harmonic, from the vibrations of 8 atoms at and around the reacting bonds, with all the others held. DFT's are from central differences of 0.03 Å, which soften the turning of an X–H, so that a free H₂'s or HF's reads up to about 200i cm⁻¹. "}, "known_errors": ["For five abstractions of H from silanes and germane by H or Br atoms in the gas, whose measured activation energies are 0.03 to 0.22 eV, r²SCAN+rVV10 and HSE06-D3(BJ) gave no barrier, and CCSD(T) on r²SCAN+rVV10's paths was 67% too low, so all missed our mark. These checks, and any counts of repeated searches, are from calculations in our DFT code, another code. The quickest 26 of 28 steps that were searched afresh in both codes had the same sort of outcome, though in one a search found only a part of the path. Their r²SCAN+rVV10 barriers and other energies differed by a mean 0.018 eV (under 2%), and by at most 0.05 eV but for two reaction energies (0.13 and 0.28 eV), whose searches probably found different products. The other 2 weren't compared.", "In a random 44 steps with a whole barrier, a harder search from another seed moved that by a mean 0.04 eV (3%), and lowered no highest saddle by over 0.05 eV, but in two it found only a barrier 0.3 or 0.5 eV (5 or 48%) higher. Of eight with a partial or stray path, it lowered one by 1.05 eV (75% of those barriers' mean). Of 11 with no barrier, it gave a saddle in one. ", "Energies are electronic ones, extrapolated to no smearing, with no zero-point, thermal or entropy terms and no spin–orbit coupling. They hold for this slab and coverage, and the slab's size wasn't varied for this case."], "doubts": ["Semilocal DFT spreads an unpaired electron too widely, which usually lowers a radical's barriers, and can remove them."], "reacting_bonds": {"mechanism_searched": "The reacting Si atom takes F from the molecule, whose rest leaves as a radical.", "site_and_mechanism": "directly", "bonds_to_form": ["Si49–F82"], "bonds_to_break": ["F82–C80"]}, "outcome": "One saddle was found on the path.", "values": [{"quantity": "barrier", "definition": "The energy of the saddle less that of the adsorbed complex. The path itself starts 0.35 eV above the latter, and no barrier between those two was calculated.", "eV": null, "withheld_because": ["The relaxation of the adsorbed complex ran out of steps, with a largest force of 0.16 eV/Å."]}, {"quantity": "saddle's energy from the gas", "definition": "The energy of the saddle less that of the reactants apart. It's negative where the saddle lies below the gas's level.", "eV": {"r²SCAN+rVV10": 0.9, "CCSD(T) on a cluster": null, "HSE06-D3(BJ)": 1.21, "rev-vdW-DF2": 0.71, "RPBE": 1.08, "ωB97M-V on a cluster": 1.3}, "agreement": "The slab's 3 methods with dispersion agree on the sign, and span 0.50 eV, or 56% of r²SCAN+rVV10's value. RPBE, without dispersion, has the same sign as r²SCAN+rVV10.", "zero_point_term_to_add_eV": {"r²SCAN+rVV10": -0.07}}, {"quantity": "reverse barrier", "definition": "The energy of the saddle less that of the path's end.", "eV": {"r²SCAN+rVV10": 1.53, "CCSD(T) on a cluster": null, "HSE06-D3(BJ)": 1.65, "rev-vdW-DF2": 1.26, "RPBE": 1.45, "ωB97M-V on a cluster": 1.91}, "agreement": "The slab's 3 methods with dispersion span 0.39 eV, or 25% of r²SCAN+rVV10's value.", "zero_point_term_to_add_eV": {"r²SCAN+rVV10": -0.02}}, {"quantity": "largest rise", "definition": "Each method's own largest rise from one state to a later one, between the reactants and the products, among the states that it calculated. In r²SCAN+rVV10 it's from the adsorbed complex to the saddle.", "eV": null, "withheld_because": ["The relaxation of the adsorbed complex ran out of steps, with a largest force of 0.16 eV/Å."]}, {"quantity": "adsorption energy", "definition": "The energy of the adsorbed complex less that of the reactants apart. It's negative where the gas binds, before any of its bonds parts. In that state it already has a chemical bond to the surface (Si49–O81 at 1.69 Å). Only places near the reacting sites were searched.", "eV": null, "withheld_because": ["The relaxation of the adsorbed complex ran out of steps, with a largest force of 0.16 eV/Å."]}, {"quantity": "reaction energy", "definition": "The energy of the products apart less that of the reactants apart. It's negative where the step releases energy. The surface after was relaxed from this path's end, and may not be in its lowest form.", "eV": {"r²SCAN+rVV10": -0.46, "CCSD(T) on a cluster": -0.52, "HSE06-D3(BJ)": -0.28, "rev-vdW-DF2": -0.4, "RPBE": -0.4, "ωB97M-V on a cluster": -0.45}, "agreement": "The slab's 3 methods with dispersion agree on the sign, and span 0.18 eV, or 39% of r²SCAN+rVV10's value. RPBE, without dispersion, has the same sign as r²SCAN+rVV10.", "zero_point_term_to_add_eV": {"r²SCAN+rVV10": -0.08}}, {"quantity": "reaction energy before anything leaves", "definition": "The energy of the path's end less that of the reactants apart.", "eV": {"r²SCAN+rVV10": -0.63, "CCSD(T) on a cluster": -0.67, "HSE06-D3(BJ)": -0.43, "rev-vdW-DF2": -0.55, "RPBE": -0.37, "ωB97M-V on a cluster": -0.6}, "agreement": "The slab's 3 methods with dispersion agree on the sign, and span 0.20 eV, or 32% of r²SCAN+rVV10's value. RPBE, without dispersion, has the same sign as r²SCAN+rVV10.", "zero_point_term_to_add_eV": {"r²SCAN+rVV10": -0.05}}, {"quantity": "desorption energy of what leaves", "definition": "The energy of the products apart less that of the path's end. It includes the surface's relaxation afterwards, and no barrier to it was searched for.", "eV": {"r²SCAN+rVV10": 0.17, "CCSD(T) on a cluster": 0.15, "HSE06-D3(BJ)": 0.15, "rev-vdW-DF2": 0.15, "RPBE": -0.04, "ωB97M-V on a cluster": 0.15}, "agreement": "The slab's 3 methods with dispersion agree on the sign, and span 0.02 eV, or 12% of r²SCAN+rVV10's value. RPBE, without dispersion, has the opposite sign to r²SCAN+rVV10.", "zero_point_term_to_add_eV": {"r²SCAN+rVV10": -0.03}}], "rate_constants": {"about": "log₁₀ of rates in s⁻¹ over one saddle at one site, by harmonic transition-state theory. Each takes its method's energies, and r²SCAN+rVV10's quantum vibrations of the atoms that the zero-point terms cover, with those under 50 cm⁻¹ raised to that. The spread is that of the methods with dispersion. It isn't the whole error, since tunnelling, other paths, anharmonic motion and the other atoms' entropy are left out. None is given where a barrier is too low for the theory, or from a molecule that the method binds by under 3kT. They haven't been checked against measurements, and aren't rates of growth or etching.", "tables": [{"of": "From the gas over the saddle. It's for a free site and an ideal gas at 1 Torr, and holds while adsorbed molecules mostly desorb again. None is given where they would mostly fill the site.", "rates": [{"celsius": 25, "log10_per_second": {"r²SCAN+rVV10": null, "HSE06-D3(BJ)": -17.6, "rev-vdW-DF2": -9.0, "RPBE": -15.3, "ωB97M-V on a cluster": -19.1}}, {"celsius": 250, "log10_per_second": {"r²SCAN+rVV10": -5.6, "HSE06-D3(BJ)": -8.6, "rev-vdW-DF2": -3.8, "RPBE": -7.4, "ωB97M-V on a cluster": -9.5}, "spread_in_decades": 5.7}, {"celsius": 600, "log10_per_second": {"r²SCAN+rVV10": -1.8, "HSE06-D3(BJ)": -3.6, "rev-vdW-DF2": -0.7, "RPBE": -2.9, "ωB97M-V on a cluster": -4.2}, "spread_in_decades": 3.5}]}, {"of": "Backwards from the path's end over the saddle. The molecule can desorb instead, so this doesn't rank gases by how readily they react.", "rates": [{"celsius": 25, "log10_per_second": {"r²SCAN+rVV10": -13.0, "HSE06-D3(BJ)": -15.0, "rev-vdW-DF2": -8.4, "RPBE": null, "ωB97M-V on a cluster": -19.3}, "spread_in_decades": 10.9}, {"celsius": 250, "log10_per_second": {"r²SCAN+rVV10": -1.9, "HSE06-D3(BJ)": null, "rev-vdW-DF2": null, "RPBE": null, "ωB97M-V on a cluster": null}}]}]}, "notes": ["A separate search over sites and conformers found no product of this equation alone that lies more than 0.05 eV below this path's.", "CCSD(T) on a cluster gave no energy for the saddle. Its T₁ diagnostic of 0.041 is too large for one reference to be trusted."], "states": {"about": "All of these are r²SCAN+rVV10's, unless a key names another method. An atom's number is its place in the cell, and a bonded neighbour is any atom within about 1.3 times the sum of the covalent radii, which at a saddle can be a mere contact. Energies count from the surface before the step, with any arriving gas far away. An imaginary wavenumber is from DFT's curvature along a direction that the optimiser's model gave, so its size is roughly a lower limit. Stiff vibrations are the harmonic ones above 1300 cm⁻¹, of the atoms around the reacting bonds alone. An atom's moment is that within its Voronoi cell. A slab's gap and edges are those of the whole thin slab at its k-points, surface states and underside included, so they aren't the material's own. Those points omit Γ, so they can overstate even the slab's gap, and serve only to compare states. Where a molecule has no bound empty level, its LUMO is a state of its box. The dipole is the whole cell's, and is positive where its positive end is on top. Bader's charges are left out where their basins were doubtful, and on a slab with covalent bonds between like atoms, where their signs can mislead. Hirshfeld's are on another scale, and are usually several times smaller. ", "in_order": [{"state": "the surface before the step", "is": "a minimum", "bonded_neighbours_Å": {"Si49": "Si48 2.34, Si41 2.34, Si52 2.40"}, "hirshfeld_charges_e": {"Si49": 0.04}, "moments_muB": {"cell": 1.0, "Si49": 0.67}, "gap_eV": {"r²SCAN+rVV10": 1.12, "HSE06-D3(BJ)": 1.48}, "band_edges_from_the_vacuum_eV": {"r²SCAN+rVV10": {"highest_filled": -6.07, "lowest_empty": -4.94}, "HSE06-D3(BJ)": {"highest_filled": -6.32, "lowest_empty": -4.84}}, "dipole_e_Å": -0.61}, {"state": "the arriving gas", "is": "a molecule of COF₂", "lengths_Å": {"F82–C80": 1.32}, "stiff_vibrations_per_cm": [1967], "bonded_neighbours_Å": {"C80": "O81 1.17, F82 1.32, F83 1.32", "F82": "C80 1.32"}, "hirshfeld_charges_e": {"C80": 0.34, "F82": -0.06}, "homo_lumo_gap_eV": {"r²SCAN+rVV10": 7.49, "HSE06-D3(BJ)": 9.05}}, {"state": "the adsorbed complex", "is": "a minimum off the path, the lowest that was found with the gas whole, which may lie at another site", "lengths_Å": {"F82–C80": 1.36, "O81–Si49": 1.69, "C80–Si49": 2.66}, "bonded_neighbours_Å": {"Si49": "O81 1.69, Si48 2.35, Si41 2.36, Si52 2.40", "C80": "F83 1.32, F82 1.36, O81 1.33", "O81": "C80 1.33, Si49 1.69", "F82": "C80 1.36"}, "hirshfeld_charges_e": {"Si49": 0.16, "C80": 0.21, "O81": -0.21, "F82": -0.09}, "moments_muB": {"cell": 1.0, "C80": 0.69, "O81": 0.11}, "gap_eV": {"r²SCAN+rVV10": 1.45, "HSE06-D3(BJ)": 1.94}, "dipole_e_Å": -0.7, "other_bonds_since_the_reactants": "Si49–O81 formed"}, {"state": "the path's start", "is": "a minimum", "energy_eV": -0.17, "lengths_Å": {"Si49–F82": 3.46, "F82–C80": 1.32}}, {"state": "the saddle", "is": "a saddle", "energy_eV": 0.9, "lengths_Å": {"Si49–F82": 1.99, "F82–C80": 1.63}, "angles_deg": {"C80–F82–Si49": 157}, "imaginary_wavenumber_per_cm": 707, "stiff_vibrations_per_cm": [1970], "bonded_neighbours_Å": {"Si49": "F82 1.99, Si41 2.33, Si48 2.33, Si52 2.38", "C80": "O81 1.16, F83 1.30, F82 1.63", "F82": "C80 1.63, Si49 1.99"}, "hirshfeld_charges_e": {"Si49": 0.09, "C80": 0.3, "F82": -0.12}, "moments_muB": {"cell": 1.0, "Si49": 0.3, "C80": 0.26}, "gap_eV": {"r²SCAN+rVV10": 0.49, "HSE06-D3(BJ)": 0.73}, "dipole_e_Å": -0.55}, {"state": "the path's end", "is": "a minimum", "energy_eV": -0.63, "lengths_Å": {"Si49–F82": 1.61, "F82–C80": 2.78}, "stiff_vibrations_per_cm": [1910], "bonded_neighbours_Å": {"Si49": "F82 1.61, Si48 2.35, Si41 2.35, Si52 2.42", "C80": "O81 1.17, F83 1.33", "F82": "Si49 1.61"}, "hirshfeld_charges_e": {"Si49": 0.18, "C80": 0.21, "F82": -0.18}, "moments_muB": {"cell": 1.0, "C80": 0.66, "O81": 0.17, "F83": 0.15}, "gap_eV": {"r²SCAN+rVV10": 1.5, "HSE06-D3(BJ)": 1.95}, "dipole_e_Å": -0.71}, {"state": "the surface after the step", "is": "a minimum", "lengths_Å": {"Si49–F82": 1.6}, "bonded_neighbours_Å": {"Si49": "F82 1.60, Si48 2.35, Si41 2.35, Si52 2.42", "F82": "Si49 1.60"}, "hirshfeld_charges_e": {"Si49": 0.18, "F82": -0.19}, "gap_eV": {"r²SCAN+rVV10": 1.5, "HSE06-D3(BJ)": 1.95}, "band_edges_from_the_vacuum_eV": {"r²SCAN+rVV10": {"highest_filled": -6.27, "lowest_empty": -4.77}, "HSE06-D3(BJ)": {"highest_filled": -6.61, "lowest_empty": -4.66}}, "dipole_e_Å": -0.68}, {"state": "the leaving gas", "is": "a molecule of COF", "stiff_vibrations_per_cm": [1919], "bonded_neighbours_Å": {"C80": "O81 1.17, F83 1.33"}, "hirshfeld_charges_e": {"C80": 0.22}, "moments_muB": {"molecule": 1.0, "C80": 0.67, "O81": 0.17, "F83": 0.15}, "homo_lumo_gap_eV": {"r²SCAN+rVV10": 2.94, "HSE06-D3(BJ)": 4.02}}]}, "structures": {"about": "Positions in Å of the reacting groups and the atoms that hold them, with the vacuum along +z. The minima and saddles are r²SCAN+rVV10's. The slab is periodic in its plane, so two bonded atoms may be printed a cell apart.", "the path's start": "Si41 4.14 6.73 13.72; Si48 1.42 4.01 13.71; Si49 3.23 4.92 14.90; Si52 4.93 3.22 14.91; C80 4.45 4.51 19.13; O81 3.67 3.75 19.58; F82 4.21 5.39 18.18; F83 5.71 4.64 19.49", "the saddle": "Si41 4.14 6.74 13.70; Si48 1.41 4.02 13.71; Si49 3.24 4.92 14.85; Si52 4.92 3.23 14.91; C80 2.92 5.36 18.35; O81 2.04 4.87 18.94; F82 2.89 5.48 16.73; F83 4.18 5.48 18.64", "the path's end": "Si41 4.14 6.73 13.71; Si48 1.42 4.01 13.71; Si49 3.22 4.93 14.91; Si52 4.93 3.22 14.93; C80 1.86 5.96 18.95; O81 0.98 5.20 19.12; F82 2.83 5.32 16.42; F83 3.14 5.80 19.28"}, "run_times": ["search for the step's paths with the learned potential PET-MAD and D3(BJ) (83 atoms): 1,931 s on 16 vCPUs (AMD EPYC).", "starts for a second search with the learned potential PET-MAD and D3(BJ) (83 atoms): 267 s on 8 vCPUs (AMD EPYC).", "searches for saddles and their ends with a learned potential, and not DFT (83 atoms): 64 s on one shared H100.", "single points on a second search's paths with the learned potential PET-MAD and D3(BJ) (83 atoms): 65 s on 4 vCPUs (AMD EPYC).", "search for the lowest product with the learned potential PET-MAD and D3(BJ) (83 atoms): 80 s on 16 vCPUs (Intel Xeon).", "first guesses at the step's saddles with the learned potential PET-MAD and D3(BJ) (83 atoms): 250 s on 16 vCPUs (AMD EPYC).", "relaxations with a learned potential, and not DFT (80 atoms): 11 s on one shared H100.", "checks of the proposed structures with the learned potential PET-MAD and D3(BJ) (83 atoms): 24 s on 8 vCPUs (Intel Xeon).", "single points of a molecule or a capped cluster in HSE06-D3(BJ), ωB97M-V, r²SCAN+rVV10, in a triple-zeta basis, in PySCF, 7 runs (3 to 17 atoms): 21 to 358 s each on 8 vCPUs (AMD EPYC).", "CCSD(T) of a molecule or a capped cluster in a triple-zeta basis, with MP2 in a quadruple-zeta one, in PySCF, 4 runs (13 to 17 atoms): 127 to 3,688 s each on 16 vCPUs (AMD EPYC).", "CCSD(T) of a molecule or a capped cluster in a triple-zeta basis, with MP2 in a quadruple-zeta one, in PySCF, 3 runs (3 to 14 atoms): 21 to 80 s each on 8 vCPUs (AMD EPYC)."]}